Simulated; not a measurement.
{"material": "amorphous Ge₀.₇Hf₀.₃O₂ on GaN", "family": "amorphous insulators on GaN and silicon carbide", "design": {"channel": "GaN", "host": "Ge", "guest": "Hf", "share": 0.3, "nitrogen": 0}, "what": "one periodic stack of amorphous Ge₀.₇Hf₀.₃O₂ and GaN(0001), with two interfaces", "formula": "Ga120Hf12Ge28H18N120O89", "method": "Quenched from the melt with the learned potential PET-MAD, and partly relaxed in r²SCAN with the channel's inner planes held. The barriers use this stack's line-up, HSE06 edges for the channel, and dielectric-dependent PBE0 edges for the vibrating glass. The channel is two mirrored halves, whose backs are capped with hydrogen and face each other across a gap.", "check_against_measurements": {"summary": "Barriers for holes were compared with 18 photoemission values from three groups, mostly of simple oxides on GaN. A change of insulator within one group's values was 0.63 eV off, against 1.03 eV for predicting no change, but among the metal oxides alone it was hardly better than predicting no change. Barriers for electrons failed the same check (1.6 eV off, no better than no change), and oxynitrides, the interface's own dipole and the other properties are unchecked.", "properties": {"barrier for holes": {"bar": "missed, with an error in a change of 0.63 eV, where 0.5 was allowed and predicting no change gives 1.03", "least_change_taken_as_resolved": "0.65 eV"}}, "failed": {"barrier for electrons": "an error in a change of 1.63 eV, against a bar of 0.50 and 1.60 for predicting no change"}}, "known_limit": "Against 12 measured cases on GaN and SiC, ten of this method's conduction edges were within about 0.8 eV, as often high as low. MgO's was about 3 eV too low, and that of an oxide of Al and Ti 1.5 eV too high. So a change in the barrier for electrons between insulators was no better than predicting none.", "caveats": ["By our own rule, a cell is partly crystallised if its cations' strongest Bragg peak is over half a perfect crystal's. Glassy ones have 0.15 to 0.4 of it, and some lie between.", "The hybrid's gaps of these glasses can miss those of real films by about 2 eV either way. Silica's is 9.9 eV against a measured 8.9 (Afanas'ev and Stesmans, 2000), and MgO's barriers on GaN are 2.3 eV for holes and 0.1 for electrons, against a measured 1.2 and 2.8 (Supardan and colleagues, 2019)."], "quench_ps": 13.8, "partly_crystallised": false, "strongest_bragg_peak_of_the_cations": 0.198, "barriers_ev": {"electrons": 1.477, "holes": 1.955}, "r2scan_gap_at_one_k_point_ev": 0.009, "largest_force_left_ev_angstrom": 0.064, "structure_from_learned_potential": {"lattice_angstrom": [[9.567, 5.524, 0.0], [-9.567, 5.524, 0.0], [0.0, 0.0, 48.786]], "sites_fractional": [["Ga", 0.9981, 0.5006, 0.5736], ["Ga", 0.1651, 0.8338, 0.5757], ["Ga", 0.9997, 0.9993, 0.5759], ["Ga", 0.1635, 0.3285, 0.5747], ["Ga", 0.3253, 0.6662, 0.577], ["Ga", 0.3454, 0.1698, 0.579], ["Ga", 0.4971, 0.5034, 0.5753], ["Ga", 0.6663, 0.8308, 0.577], ["Ga", 0.5017, 0.0008, 0.5758], ["Ga", 0.673, 0.3391, 0.5728], ["Ga", 0.8313, 0.6684, 0.5734], ["Ga", 0.8313, 0.1648, 0.5759], ["N", 0.1657, 0.6678, 0.5615], ["N", 0.3341, 0.0011, 0.5629], ["N", 0.1743, 0.1666, 0.5634], ["N", 0.3271, 0.5004, 0.5627], ["N", 0.4958, 0.8297, 0.5638], ["N", 0.5026, 0.3381, 0.5624], ["N", 0.6633, 0.665, 0.5608], ["N", 0.8317, 0.9984, 0.5621], ["N", 0.6685, 0.1681, 0.5613], ["N", 0.8354, 0.5039, 0.5601], ["N", 0.9998, 0.8351, 0.562], ["N", 0.9995, 0.3329, 0.562], ["Ga", 0.1672, 0.6672, 0.522], ["Ga", 0.3337, 0.0008, 0.5229], ["Ga", 0.1685, 0.1663, 0.5229], ["Ga", 0.3324, 0.5005, 0.5224], ["Ga", 0.4996, 0.8326, 0.5231], ["Ga", 0.4995, 0.3337, 0.5224], ["Ga", 0.6659, 0.6665, 0.5218], ["Ga", 0.8328, 0.9994, 0.5226], ["Ga", 0.6672, 0.1664, 0.5219], ["Ga", 0.8335, 0.5006, 0.521], ["Ga", 0.0003, 0.8339, 0.5221], ["Ga", 0.9996, 0.3328, 0.5221], ["N", 0.0, 0.5, 0.5088], ["N", 0.1667, 0.8333, 0.5088], ["N", 0.0, 0.0, 0.5088], ["N", 0.1667, 0.3333, 0.5088], ["N", 0.3333, 0.6667, 0.5088], ["N", 0.3333, 0.1667, 0.5088], ["N", 0.5, 0.5, 0.5088], ["N", 0.6667, 0.8333, 0.5088], ["N", 0.5, 0.0, 0.5088], ["N", 0.6667, 0.3333, 0.5088], ["N", 0.8333, 0.6667, 0.5088], ["N", 0.8333, 0.1667, 0.5088], ["Ga", 0.0, 0.5, 0.4686], ["Ga", 0.1667, 0.8333, 0.4686], ["Ga", 0.0, 0.0, 0.4686], ["Ga", 0.1667, 0.3333, 0.4686], ["Ga", 0.3333, 0.6667, 0.4686], ["Ga", 0.3333, 0.1667, 0.4686], ["Ga", 0.5, 0.5, 0.4686], ["Ga", 0.6667, 0.8333, 0.4686], ["Ga", 0.5, 0.0, 0.4686], ["Ga", 0.6667, 0.3333, 0.4686], ["Ga", 0.8333, 0.6667, 0.4686], ["Ga", 0.8333, 0.1667, 0.4686], ["N", 0.1667, 0.6667, 0.4555], ["N", 0.3333, 1.0, 0.4555], ["N", 0.1667, 0.1667, 0.4555], ["N", 0.3333, 0.5, 0.4555], ["N", 0.5, 0.8333, 0.4555], ["N", 0.5, 0.3333, 0.4555], ["N", 0.6667, 0.6667, 0.4555], ["N", 0.8333, 1.0, 0.4555], ["N", 0.6667, 0.1667, 0.4555], ["N", 0.8333, 0.5, 0.4555], ["N", 0.0, 0.8333, 0.4555], ["N", 1.0, 0.3333, 0.4555], ["Ga", 0.1667, 0.6667, 0.4154], ["Ga", 0.3333, 1.0, 0.4154], ["Ga", 0.1667, 0.1667, 0.4154], ["Ga", 0.3333, 0.5, 0.4154], ["Ga", 0.5, 0.8333, 0.4154], ["Ga", 0.5, 0.3333, 0.4154], ["Ga", 0.6667, 0.6667, 0.4154], ["Ga", 0.8333, 1.0, 0.4154], ["Ga", 0.6667, 0.1667, 0.4154], ["Ga", 0.8333, 0.5, 0.4154], ["Ga", 0.0, 0.8333, 0.4154], ["Ga", 1.0, 0.3333, 0.4154], ["N", 0.0, 0.5, 0.4023], ["N", 0.1667, 0.8333, 0.4023], ["N", 0.0, 0.0, 0.4023], ["N", 0.1667, 0.3333, 0.4023], ["N", 0.3333, 0.6667, 0.4023], ["N", 0.3333, 0.1667, 0.4023], ["N", 0.5, 0.5, 0.4023], ["N", 0.6667, 0.8333, 0.4023], ["N", 0.5, 0.0, 0.4023], ["N", 0.6667, 0.3333, 0.4023], ["N", 0.8333, 0.6667, 0.4023], ["N", 0.8333, 0.1667, 0.4023], ["Ga", 0.0, 0.5, 0.3622], ["Ga", 0.1667, 0.8333, 0.3622], ["Ga", 0.0, 0.0, 0.3622], ["Ga", 0.1667, 0.3333, 0.3622], ["Ga", 0.3333, 0.6667, 0.3622], ["Ga", 0.3333, 0.1667, 0.3622], ["Ga", 0.5, 0.5, 0.3622], ["Ga", 0.6667, 0.8333, 0.3622], ["Ga", 0.5, 0.0, 0.3622], ["Ga", 0.6667, 0.3333, 0.3622], ["Ga", 0.8333, 0.6667, 0.3622], ["Ga", 0.8333, 0.1667, 0.3622], ["N", 0.1667, 0.6667, 0.3491], ["N", 0.3333, 1.0, 0.3491], ["N", 0.1667, 0.1667, 0.3491], ["N", 0.3333, 0.5, 0.3491], ["N", 0.5, 0.8333, 0.3491], ["N", 0.5, 0.3333, 0.3491], ["N", 0.6667, 0.6667, 0.3491], ["N", 0.8333, 1.0, 0.3491], ["N", 0.6667, 0.1667, 0.3491], ["N", 0.8333, 0.5, 0.3491], ["N", 0.0, 0.8333, 0.3491], ["N", 1.0, 0.3333, 0.3491], ["H", 0.3333, 1.0, 0.3281], ["H", 0.1667, 0.1667, 0.3281], ["H", 0.3333, 0.5, 0.3281], ["H", 0.5, 0.8333, 0.3281], ["H", 0.6667, 0.6667, 0.3281], ["H", 0.6667, 0.1667, 0.3281], ["H", 0.8333, 0.5, 0.3281], ["H", 0.0, 0.8333, 0.3281], ["H", 1.0, 0.3333, 0.3281], ["Ga", 0.9974, 0.4962, 0.9992], ["Ga", 0.1638, 0.8282, 0.0001], ["Ga", 0.0027, 0.9988, 0.0021], ["Ga", 0.1651, 0.3308, 0.0018], ["Ga", 0.3309, 0.6635, 0.9994], ["Ga", 0.3337, 0.1643, 0.0023], ["Ga", 0.4994, 0.4972, 0.9977], ["Ga", 0.674, 0.8508, 0.9982], ["Ga", 0.5007, 0.0034, 0.9968], ["Ga", 0.6695, 0.3349, 0.0003], ["Ga", 0.8335, 0.6668, 0.0007], ["Ga", 0.8208, 0.1469, 0.9998], ["N", 0.1648, 0.662, 0.0135], ["N", 0.3321, 0.996, 0.0132], ["N", 0.1692, 0.166, 0.0149], ["N", 0.335, 0.499, 0.0132], ["N", 0.4978, 0.8342, 0.0113], ["N", 0.5004, 0.3323, 0.0136], ["N", 0.6646, 0.6725, 0.0109], ["N", 0.8399, 0.9971, 0.016], ["N", 0.665, 0.1655, 0.013], ["N", 0.8353, 0.5004, 0.014], ["N", 0.0016, 0.8323, 0.0141], ["N", 0.9908, 0.3227, 0.0123], ["Ga", 0.1664, 0.6658, 0.0529], ["Ga", 0.3337, 0.9989, 0.0528], ["Ga", 0.1669, 0.1665, 0.0539], ["Ga", 0.3345, 0.5003, 0.0527], ["Ga", 0.4998, 0.8339, 0.0518], ["Ga", 0.5004, 0.3338, 0.053], ["Ga", 0.6661, 0.6681, 0.0517], ["Ga", 0.8339, 0.9996, 0.0543], ["Ga", 0.6661, 0.1663, 0.0526], ["Ga", 0.8341, 0.5, 0.0532], ["Ga", 0.0006, 0.8332, 0.0533], ["Ga", 0.9978, 0.3314, 0.0524], ["N", 0.0, 0.5, 0.0664], ["N", 0.1667, 0.8333, 0.0664], ["N", 0.0, 0.0, 0.0664], ["N", 0.1667, 0.3333, 0.0664], ["N", 0.3333, 0.6667, 0.0664], ["N", 0.3333, 0.1667, 0.0664], ["N", 0.5, 0.5, 0.0664], ["N", 0.6667, 0.8333, 0.0664], ["N", 0.5, 0.0, 0.0664], ["N", 0.6667, 0.3333, 0.0664], ["N", 0.8333, 0.6667, 0.0664], ["N", 0.8333, 0.1667, 0.0664], ["Ga", 0.0, 0.5, 0.1065], ["Ga", 0.1667, 0.8333, 0.1065], ["Ga", 0.0, 0.0, 0.1065], ["Ga", 0.1667, 0.3333, 0.1065], ["Ga", 0.3333, 0.6667, 0.1065], ["Ga", 0.3333, 0.1667, 0.1065], ["Ga", 0.5, 0.5, 0.1065], ["Ga", 0.6667, 0.8333, 0.1065], ["Ga", 0.5, 0.0, 0.1065], ["Ga", 0.6667, 0.3333, 0.1065], ["Ga", 0.8333, 0.6667, 0.1065], ["Ga", 0.8333, 0.1667, 0.1065], ["N", 0.1667, 0.6667, 0.1196], ["N", 0.3333, 1.0, 0.1196], ["N", 0.1667, 0.1667, 0.1196], ["N", 0.3333, 0.5, 0.1196], ["N", 0.5, 0.8333, 0.1196], ["N", 0.5, 0.3333, 0.1196], ["N", 0.6667, 0.6667, 0.1196], ["N", 0.8333, 1.0, 0.1196], ["N", 0.6667, 0.1667, 0.1196], ["N", 0.8333, 0.5, 0.1196], ["N", 0.0, 0.8333, 0.1196], ["N", 1.0, 0.3333, 0.1196], ["Ga", 0.1667, 0.6667, 0.1597], ["Ga", 0.3333, 1.0, 0.1597], ["Ga", 0.1667, 0.1667, 0.1597], ["Ga", 0.3333, 0.5, 0.1597], ["Ga", 0.5, 0.8333, 0.1597], ["Ga", 0.5, 0.3333, 0.1597], ["Ga", 0.6667, 0.6667, 0.1597], ["Ga", 0.8333, 1.0, 0.1597], ["Ga", 0.6667, 0.1667, 0.1597], ["Ga", 0.8333, 0.5, 0.1597], ["Ga", 0.0, 0.8333, 0.1597], ["Ga", 1.0, 0.3333, 0.1597], ["N", 0.0, 0.5, 0.1728], ["N", 0.1667, 0.8333, 0.1728], ["N", 0.0, 0.0, 0.1728], ["N", 0.1667, 0.3333, 0.1728], ["N", 0.3333, 0.6667, 0.1728], ["N", 0.3333, 0.1667, 0.1728], ["N", 0.5, 0.5, 0.1728], ["N", 0.6667, 0.8333, 0.1728], ["N", 0.5, 0.0, 0.1728], ["N", 0.6667, 0.3333, 0.1728], ["N", 0.8333, 0.6667, 0.1728], ["N", 0.8333, 0.1667, 0.1728], ["Ga", 0.0, 0.5, 0.2129], ["Ga", 0.1667, 0.8333, 0.2129], ["Ga", 0.0, 0.0, 0.2129], ["Ga", 0.1667, 0.3333, 0.2129], ["Ga", 0.3333, 0.6667, 0.2129], ["Ga", 0.3333, 0.1667, 0.2129], ["Ga", 0.5, 0.5, 0.2129], ["Ga", 0.6667, 0.8333, 0.2129], ["Ga", 0.5, 0.0, 0.2129], ["Ga", 0.6667, 0.3333, 0.2129], ["Ga", 0.8333, 0.6667, 0.2129], ["Ga", 0.8333, 0.1667, 0.2129], ["N", 0.1667, 0.6667, 0.2261], ["N", 0.3333, 1.0, 0.2261], ["N", 0.1667, 0.1667, 0.2261], ["N", 0.3333, 0.5, 0.2261], ["N", 0.5, 0.8333, 0.2261], ["N", 0.5, 0.3333, 0.2261], ["N", 0.6667, 0.6667, 0.2261], ["N", 0.8333, 1.0, 0.2261], ["N", 0.6667, 0.1667, 0.2261], ["N", 0.8333, 0.5, 0.2261], ["N", 0.0, 0.8333, 0.2261], ["N", 1.0, 0.3333, 0.2261], ["H", 0.3333, 1.0, 0.247], ["H", 0.1667, 0.1667, 0.247], ["H", 0.3333, 0.5, 0.247], ["H", 0.5, 0.8333, 0.247], ["H", 0.6667, 0.6667, 0.247], ["H", 0.6667, 0.1667, 0.247], ["H", 0.8333, 0.5, 0.247], ["H", 0.0, 0.8333, 0.247], ["H", 1.0, 0.3333, 0.247], ["O", 0.1253, 0.9338, 0.6989], ["O", 0.312, 0.8584, 0.7167], ["Ge", 0.1293, 0.6832, 0.633], ["O", 0.4522, 0.0486, 0.8034], ["Ge", 0.1713, 0.5443, 0.9445], ["Ge", 0.6985, 0.3353, 0.7879], ["O", 0.5151, 0.6699, 0.8781], ["O", 0.938, 0.2607, 0.7581], ["O", 0.1755, 0.3917, 0.7289], ["O", 0.2659, 0.6325, 0.6169], ["Ge", 0.8336, 0.5175, 0.6307], ["Ge", 0.583, 0.8515, 0.8803], ["O", 0.0681, 0.1274, 0.7279], ["Ge", 0.14, 0.8145, 0.9291], ["Hf", 0.0592, 0.2879, 0.6925], ["O", 0.5286, 0.8995, 0.851], ["Ge", 0.8202, 0.7084, 0.9345], ["O", 0.1587, 0.1632, 0.9164], ["O", 0.2451, 0.9336, 0.7663], ["Ge", 0.1531, 0.1631, 0.9513], ["O", 0.7723, 0.9708, 0.762], ["O", 0.7072, 0.3417, 0.6107], ["Hf", 0.2906, 0.4829, 0.6354], ["O", 0.0369, 0.1182, 0.7865], ["O", 0.1638, 0.4385, 0.9177], ["Hf", 0.6887, 0.5933, 0.7451], ["O", 0.8744, 0.7156, 0.7731], ["O", 0.6371, 0.2026, 0.6581], ["O", 0.1743, 0.8131, 0.9634], ["Ge", 0.8553, 0.0125, 0.7934], ["Ge", 0.987, 0.1469, 0.627], ["O", 0.2671, 0.3624, 0.7717], ["O", 0.8652, 0.6617, 0.9651], ["Hf", 0.7217, 0.9741, 0.9286], ["O", 0.159, 0.6644, 0.9175], ["O", 0.3492, 0.2405, 0.8179], ["O", 0.7436, 0.7498, 0.7225], ["Ge", 0.8643, 0.2539, 0.8868], ["O", 0.7595, 0.938, 0.889], ["O", 0.7096, 0.1958, 0.8677], ["O", 0.279, 0.9717, 0.9168], ["Ge", 0.6211, 0.3157, 0.8599], ["O", 0.5471, 0.3423, 0.693], ["Ge", 0.2529, 0.8918, 0.6857], ["O", 0.1263, 0.7049, 0.8054], ["O", 0.074, 0.6237, 0.7412], ["O", 0.3389, 0.6524, 0.7488], ["O", 0.2154, 0.5225, 0.8671], ["O", 0.5878, 0.1427, 0.7189], ["O", 0.6656, 0.7947, 0.6124], ["O", 0.3482, 0.3831, 0.8723], ["O", 0.0071, 0.0195, 0.9648], ["O", 0.8076, 0.6431, 0.6106], ["O", 0.9892, 0.1515, 0.6622], ["Hf", 0.915, 0.4378, 0.7394], ["Hf", 0.6175, 0.0768, 0.8306], ["Ge", 0.1089, 0.5766, 0.8835], ["O", 0.7179, 0.7801, 0.667], ["O", 0.4081, 0.541, 0.8236], ["O", 0.6843, 0.3485, 0.9637], ["Hf", 0.4487, 0.4234, 0.7987], ["O", 0.7658, 0.0078, 0.7055], ["Ge", 0.6018, 0.4102, 0.9422], ["O", 0.5093, 0.7671, 0.7021], ["O", 0.5137, 0.5643, 0.7665], ["O", 0.01, 0.0163, 0.6132], ["O", 0.1628, 0.8246, 0.6126], ["O", 0.5226, 0.9419, 0.7505], ["Ge", 0.3493, 0.0894, 0.8262], ["O", 0.8981, 0.299, 0.7092], ["O", 0.3247, 0.6422, 0.9622], ["Ge", 0.3849, 0.5432, 0.8581], ["O", 0.3459, 0.1571, 0.7336], ["O", 0.5062, 0.469, 0.9612], ["O", 0.5379, 0.0298, 0.6122], ["O", 0.714, 0.0031, 0.9724], ["Ge", 0.8095, 0.7049, 0.808], ["O", 0.4128, 0.1971, 0.6151], ["Hf", 0.6479, 0.644, 0.6368], ["O", 0.6601, 0.541, 0.8081], ["Hf", 0.0833, 0.7508, 0.7694], ["O", 0.696, 0.4999, 0.6512], ["O", 0.7466, 0.8121, 0.941], ["O", 0.8679, 0.4579, 0.7794], ["Hf", 0.4459, 0.0822, 0.7572], ["O", 0.4681, 0.4919, 0.7202], ["O", 0.9937, 0.2299, 0.8718], ["Ge", 0.094, 0.771, 0.8351], ["O", 0.7817, 0.0853, 0.8148], ["O", 0.4654, 0.5149, 0.6124], ["O", 0.1349, 0.7263, 0.8666], ["O", 0.9369, 0.4419, 0.8865], ["O", 0.4494, 0.5125, 0.6628], ["O", 0.5322, 0.8888, 0.9127], ["Ge", 0.3486, 0.4998, 0.7448], ["O", 0.243, 0.7711, 0.6623], ["Ge", 0.4246, 0.801, 0.7283], ["Hf", 0.7457, 0.101, 0.7384], ["O", 0.4673, 0.1306, 0.854], ["O", 0.8076, 0.8592, 0.8127], ["O", 0.6689, 0.1847, 0.7691], ["O", 0.1764, 0.3185, 0.9649], ["O", 0.7067, 0.5444, 0.9192], ["O", 0.4869, 0.041, 0.9608], ["O", 0.1699, 0.4434, 0.6679], ["O", 0.8578, 0.1715, 0.613], ["O", 0.2988, 0.1413, 0.9636], ["Ge", 0.4294, 0.3976, 0.6891], ["O", 0.7677, 0.4832, 0.731], ["O", 0.1817, 0.954, 0.8339], ["O", 0.4948, 0.2561, 0.9223], ["O", 0.9861, 0.5234, 0.6107], ["O", 0.977, 0.6092, 0.6544], ["O", 0.2532, 0.2531, 0.6893], ["Ge", 0.2034, 0.1045, 0.7125], ["O", 0.6853, 0.2949, 0.8229], ["O", 0.0186, 0.4813, 0.9626], ["O", 0.3728, 0.0654, 0.6767], ["O", 0.1527, 0.3113, 0.6144], ["O", 0.9129, 0.702, 0.8349], ["O", 0.9823, 0.7898, 0.9165], ["Ge", 0.6923, 0.8324, 0.698], ["Ge", 0.5589, 0.1842, 0.6256], ["Ge", 0.5433, 0.1852, 0.6878], ["O", 0.5404, 0.3189, 0.7748], ["Ge", 0.401, 0.096, 0.9393], ["O", 0.8302, 0.1808, 0.9195], ["Hf", 0.1697, 0.3076, 0.8916], ["Ge", 0.0887, 0.2396, 0.758]]}, "structure_after_r2scan": {"lattice_angstrom": [[9.567, 5.524, 0.0], [-9.567, 5.524, 0.0], [0.0, 0.0, 48.786]], "sites_fractional": [["Ga", 0.9986, 0.5018, 0.5733], ["Ga", 0.1654, 0.8345, 0.5753], ["Ga", 0.0002, 0.0003, 0.5758], ["Ga", 0.1634, 0.3292, 0.5743], ["Ga", 0.3252, 0.6666, 0.577], ["Ga", 0.3453, 0.1709, 0.5785], ["Ga", 0.4969, 0.5049, 0.5744], ["Ga", 0.6676, 0.8326, 0.5768], ["Ga", 0.502, 0.0022, 0.576], ["Ga", 0.673, 0.3397, 0.5727], ["Ga", 0.8315, 0.6684, 0.5734], ["Ga", 0.8316, 0.1665, 0.5755], ["N", 0.1663, 0.6688, 0.5613], ["N", 0.3345, 0.0021, 0.5627], ["N", 0.1741, 0.1673, 0.5632], ["N", 0.326, 0.5008, 0.5623], ["N", 0.4967, 0.8308, 0.564], ["N", 0.5029, 0.3395, 0.5622], ["N", 0.6644, 0.6668, 0.5608], ["N", 0.8321, 0.9994, 0.562], ["N", 0.6681, 0.1685, 0.5612], ["N", 0.8352, 0.5044, 0.56], ["N", 0.9994, 0.8355, 0.562], ["N", 0.9996, 0.3338, 0.5618], ["Ga", 0.1673, 0.6674, 0.5219], ["Ga", 0.3336, 0.0009, 0.5227], ["Ga", 0.1684, 0.1664, 0.5228], ["Ga", 0.3319, 0.5005, 0.5222], ["Ga", 0.4994, 0.8327, 0.5231], ["Ga", 0.4996, 0.3338, 0.5222], ["Ga", 0.6663, 0.667, 0.5216], ["Ga", 0.8329, 0.9995, 0.5224], ["Ga", 0.667, 0.1664, 0.5218], ["Ga", 0.8335, 0.5007, 0.5209], ["Ga", 0.0001, 0.8339, 0.5221], ["Ga", 0.9997, 0.3331, 0.5219], ["N", 0.0, 0.5, 0.5088], ["N", 0.1667, 0.8333, 0.5088], ["N", 0.0, 0.0, 0.5088], ["N", 0.1667, 0.3333, 0.5088], ["N", 0.3333, 0.6667, 0.5088], ["N", 0.3333, 0.1667, 0.5088], ["N", 0.5, 0.5, 0.5088], ["N", 0.6667, 0.8333, 0.5088], ["N", 0.5, 0.0, 0.5088], ["N", 0.6667, 0.3333, 0.5088], ["N", 0.8333, 0.6667, 0.5088], ["N", 0.8333, 0.1667, 0.5088], ["Ga", 0.0, 0.5, 0.4686], ["Ga", 0.1667, 0.8333, 0.4686], ["Ga", 0.0, 0.0, 0.4686], ["Ga", 0.1667, 0.3333, 0.4686], ["Ga", 0.3333, 0.6667, 0.4686], ["Ga", 0.3333, 0.1667, 0.4686], ["Ga", 0.5, 0.5, 0.4686], ["Ga", 0.6667, 0.8333, 0.4686], ["Ga", 0.5, 0.0, 0.4686], ["Ga", 0.6667, 0.3333, 0.4686], ["Ga", 0.8333, 0.6667, 0.4686], ["Ga", 0.8333, 0.1667, 0.4686], ["N", 0.1667, 0.6667, 0.4555], ["N", 0.3333, 1.0, 0.4555], ["N", 0.1667, 0.1667, 0.4555], ["N", 0.3333, 0.5, 0.4555], ["N", 0.5, 0.8333, 0.4555], ["N", 0.5, 0.3333, 0.4555], ["N", 0.6667, 0.6667, 0.4555], ["N", 0.8333, 1.0, 0.4555], ["N", 0.6667, 0.1667, 0.4555], ["N", 0.8333, 0.5, 0.4555], ["N", 0.0, 0.8333, 0.4555], ["N", 1.0, 0.3333, 0.4555], ["Ga", 0.1667, 0.6667, 0.4154], ["Ga", 0.3333, 1.0, 0.4154], ["Ga", 0.1667, 0.1667, 0.4154], ["Ga", 0.3333, 0.5, 0.4154], ["Ga", 0.5, 0.8333, 0.4154], ["Ga", 0.5, 0.3333, 0.4154], ["Ga", 0.6667, 0.6667, 0.4154], ["Ga", 0.8333, 1.0, 0.4154], ["Ga", 0.6667, 0.1667, 0.4154], ["Ga", 0.8333, 0.5, 0.4154], ["Ga", 0.0, 0.8333, 0.4154], ["Ga", 1.0, 0.3333, 0.4154], ["N", 0.0, 0.5, 0.4023], ["N", 0.1667, 0.8333, 0.4023], ["N", 0.0, 0.0, 0.4023], ["N", 0.1667, 0.3333, 0.4023], ["N", 0.3333, 0.6667, 0.4023], ["N", 0.3333, 0.1667, 0.4023], ["N", 0.5, 0.5, 0.4023], ["N", 0.6667, 0.8333, 0.4023], ["N", 0.5, 0.0, 0.4023], ["N", 0.6667, 0.3333, 0.4023], ["N", 0.8333, 0.6667, 0.4023], ["N", 0.8333, 0.1667, 0.4023], ["Ga", 0.0, 0.5, 0.3622], ["Ga", 0.1667, 0.8333, 0.3622], ["Ga", 0.0, 0.0, 0.3622], ["Ga", 0.1667, 0.3333, 0.3622], ["Ga", 0.3333, 0.6667, 0.3622], ["Ga", 0.3333, 0.1667, 0.3622], ["Ga", 0.5, 0.5, 0.3622], ["Ga", 0.6667, 0.8333, 0.3622], ["Ga", 0.5, 0.0, 0.3622], ["Ga", 0.6667, 0.3333, 0.3622], ["Ga", 0.8333, 0.6667, 0.3622], ["Ga", 0.8333, 0.1667, 0.3622], ["N", 0.1667, 0.6667, 0.3491], ["N", 0.3333, 1.0, 0.3491], ["N", 0.1667, 0.1667, 0.3491], ["N", 0.3333, 0.5, 0.3491], ["N", 0.5, 0.8333, 0.3491], ["N", 0.5, 0.3333, 0.3491], ["N", 0.6667, 0.6667, 0.3491], ["N", 0.8333, 1.0, 0.3491], ["N", 0.6667, 0.1667, 0.3491], ["N", 0.8333, 0.5, 0.3491], ["N", 0.0, 0.8333, 0.3491], ["N", 1.0, 0.3333, 0.3491], ["H", 0.3333, 1.0, 0.3281], ["H", 0.1667, 0.1667, 0.3281], ["H", 0.3333, 0.5, 0.3281], ["H", 0.5, 0.8333, 0.3281], ["H", 0.6667, 0.6667, 0.3281], ["H", 0.6667, 0.1667, 0.3281], ["H", 0.8333, 0.5, 0.3281], ["H", 0.0, 0.8333, 0.3281], ["H", 1.0, 0.3333, 0.3281], ["Ga", 0.9989, 0.4965, 0.9989], ["Ga", 0.1644, 0.8285, 0.0001], ["Ga", 0.0024, 0.9994, 0.0015], ["Ga", 0.1661, 0.3322, 0.0016], ["Ga", 0.3325, 0.664, 0.9994], ["Ga", 0.3338, 0.1649, 0.0024], ["Ga", 0.5005, 0.4976, 0.9975], ["Ga", 0.673, 0.8509, 0.9993], ["Ga", 0.499, 0.004, 0.9971], ["Ga", 0.6707, 0.3353, 0.0001], ["Ga", 0.8343, 0.6681, 0.0004], ["Ga", 0.8217, 0.1475, 0.9997], ["N", 0.1658, 0.6623, 0.0133], ["N", 0.3317, 0.9966, 0.0132], ["N", 0.169, 0.1667, 0.0145], ["N", 0.3361, 0.4991, 0.013], ["N", 0.4979, 0.8356, 0.0114], ["N", 0.5014, 0.3327, 0.0133], ["N", 0.6649, 0.6725, 0.0109], ["N", 0.8402, 0.998, 0.016], ["N", 0.6655, 0.1651, 0.0128], ["N", 0.8366, 0.5015, 0.0135], ["N", 0.0018, 0.8331, 0.0137], ["N", 0.9918, 0.3234, 0.012], ["Ga", 0.1664, 0.6658, 0.0529], ["Ga", 0.3335, 0.999, 0.053], ["Ga", 0.1667, 0.1666, 0.0538], ["Ga", 0.3345, 0.5003, 0.0528], ["Ga", 0.4994, 0.834, 0.0522], ["Ga", 0.5005, 0.3339, 0.053], ["Ga", 0.666, 0.6678, 0.0519], ["Ga", 0.8342, 0.9999, 0.0545], ["Ga", 0.6662, 0.1663, 0.0527], ["Ga", 0.8343, 0.5002, 0.053], ["Ga", 0.0005, 0.8334, 0.0532], ["Ga", 0.9979, 0.3316, 0.0525], ["N", 0.0, 0.5, 0.0664], ["N", 0.1667, 0.8333, 0.0664], ["N", 0.0, 0.0, 0.0664], ["N", 0.1667, 0.3333, 0.0664], ["N", 0.3333, 0.6667, 0.0664], ["N", 0.3333, 0.1667, 0.0664], ["N", 0.5, 0.5, 0.0664], ["N", 0.6667, 0.8333, 0.0664], ["N", 0.5, 0.0, 0.0664], ["N", 0.6667, 0.3333, 0.0664], ["N", 0.8333, 0.6667, 0.0664], ["N", 0.8333, 0.1667, 0.0664], ["Ga", 0.0, 0.5, 0.1065], ["Ga", 0.1667, 0.8333, 0.1065], ["Ga", 0.0, 0.0, 0.1065], ["Ga", 0.1667, 0.3333, 0.1065], ["Ga", 0.3333, 0.6667, 0.1065], ["Ga", 0.3333, 0.1667, 0.1065], ["Ga", 0.5, 0.5, 0.1065], ["Ga", 0.6667, 0.8333, 0.1065], ["Ga", 0.5, 0.0, 0.1065], ["Ga", 0.6667, 0.3333, 0.1065], ["Ga", 0.8333, 0.6667, 0.1065], ["Ga", 0.8333, 0.1667, 0.1065], ["N", 0.1667, 0.6667, 0.1196], ["N", 0.3333, 1.0, 0.1196], ["N", 0.1667, 0.1667, 0.1196], ["N", 0.3333, 0.5, 0.1196], ["N", 0.5, 0.8333, 0.1196], ["N", 0.5, 0.3333, 0.1196], ["N", 0.6667, 0.6667, 0.1196], ["N", 0.8333, 1.0, 0.1196], ["N", 0.6667, 0.1667, 0.1196], ["N", 0.8333, 0.5, 0.1196], ["N", 0.0, 0.8333, 0.1196], ["N", 1.0, 0.3333, 0.1196], ["Ga", 0.1667, 0.6667, 0.1597], ["Ga", 0.3333, 1.0, 0.1597], ["Ga", 0.1667, 0.1667, 0.1597], ["Ga", 0.3333, 0.5, 0.1597], ["Ga", 0.5, 0.8333, 0.1597], ["Ga", 0.5, 0.3333, 0.1597], ["Ga", 0.6667, 0.6667, 0.1597], ["Ga", 0.8333, 1.0, 0.1597], ["Ga", 0.6667, 0.1667, 0.1597], ["Ga", 0.8333, 0.5, 0.1597], ["Ga", 0.0, 0.8333, 0.1597], ["Ga", 1.0, 0.3333, 0.1597], ["N", 0.0, 0.5, 0.1728], ["N", 0.1667, 0.8333, 0.1728], ["N", 0.0, 0.0, 0.1728], ["N", 0.1667, 0.3333, 0.1728], ["N", 0.3333, 0.6667, 0.1728], ["N", 0.3333, 0.1667, 0.1728], ["N", 0.5, 0.5, 0.1728], ["N", 0.6667, 0.8333, 0.1728], ["N", 0.5, 0.0, 0.1728], ["N", 0.6667, 0.3333, 0.1728], ["N", 0.8333, 0.6667, 0.1728], ["N", 0.8333, 0.1667, 0.1728], ["Ga", 0.0, 0.5, 0.2129], ["Ga", 0.1667, 0.8333, 0.2129], ["Ga", 0.0, 0.0, 0.2129], ["Ga", 0.1667, 0.3333, 0.2129], ["Ga", 0.3333, 0.6667, 0.2129], ["Ga", 0.3333, 0.1667, 0.2129], ["Ga", 0.5, 0.5, 0.2129], ["Ga", 0.6667, 0.8333, 0.2129], ["Ga", 0.5, 0.0, 0.2129], ["Ga", 0.6667, 0.3333, 0.2129], ["Ga", 0.8333, 0.6667, 0.2129], ["Ga", 0.8333, 0.1667, 0.2129], ["N", 0.1667, 0.6667, 0.2261], ["N", 0.3333, 1.0, 0.2261], ["N", 0.1667, 0.1667, 0.2261], ["N", 0.3333, 0.5, 0.2261], ["N", 0.5, 0.8333, 0.2261], ["N", 0.5, 0.3333, 0.2261], ["N", 0.6667, 0.6667, 0.2261], ["N", 0.8333, 1.0, 0.2261], ["N", 0.6667, 0.1667, 0.2261], ["N", 0.8333, 0.5, 0.2261], ["N", 0.0, 0.8333, 0.2261], ["N", 1.0, 0.3333, 0.2261], ["H", 0.3333, 1.0, 0.247], ["H", 0.1667, 0.1667, 0.247], ["H", 0.3333, 0.5, 0.247], ["H", 0.5, 0.8333, 0.247], ["H", 0.6667, 0.6667, 0.247], ["H", 0.6667, 0.1667, 0.247], ["H", 0.8333, 0.5, 0.247], ["H", 0.0, 0.8333, 0.247], ["H", 1.0, 0.3333, 0.247], ["O", 0.1287, 0.9378, 0.7001], ["O", 0.3109, 0.8565, 0.717], ["Ge", 0.1304, 0.688, 0.6331], ["O", 0.4654, 0.0611, 0.8044], ["Ge", 0.1753, 0.5421, 0.9447], ["Ge", 0.7124, 0.3421, 0.7895], ["O", 0.5269, 0.6778, 0.8774], ["O", 0.9391, 0.2657, 0.7595], ["O", 0.1669, 0.3969, 0.7304], ["O", 0.2646, 0.6354, 0.6168], ["Ge", 0.8348, 0.5157, 0.6304], ["Ge", 0.5838, 0.8565, 0.8804], ["O", 0.0716, 0.1343, 0.7293], ["Ge", 0.1461, 0.8147, 0.9288], ["Hf", 0.0564, 0.2853, 0.6933], ["O", 0.5272, 0.9046, 0.8514], ["Ge", 0.8253, 0.7061, 0.9321], ["O", 0.1657, 0.1694, 0.9162], ["O", 0.2659, 0.9447, 0.7665], ["Ge", 0.1545, 0.1664, 0.9512], ["O", 0.781, 0.9778, 0.763], ["O", 0.707, 0.3418, 0.6105], ["Hf", 0.2856, 0.4832, 0.6355], ["O", 0.0457, 0.1325, 0.7876], ["O", 0.1702, 0.446, 0.9157], ["Hf", 0.7219, 0.6106, 0.7514], ["O", 0.9196, 0.7507, 0.774], ["O", 0.6364, 0.2126, 0.6585], ["O", 0.1733, 0.8168, 0.9633], ["Ge", 0.8653, 0.0261, 0.7943], ["Ge", 0.9852, 0.1489, 0.6271], ["O", 0.2723, 0.3728, 0.7717], ["O", 0.8577, 0.6652, 0.9643], ["Hf", 0.7281, 0.9796, 0.929], ["O", 0.1704, 0.6678, 0.9179], ["O", 0.3531, 0.2452, 0.8162], ["O", 0.7374, 0.743, 0.7246], ["Ge", 0.8771, 0.2591, 0.8873], ["O", 0.7639, 0.9576, 0.8865], ["O", 0.7178, 0.2014, 0.8691], ["O", 0.2827, 0.9741, 0.9165], ["Ge", 0.6324, 0.3188, 0.8626], ["O", 0.543, 0.3501, 0.6942], ["Ge", 0.256, 0.8965, 0.6865], ["O", 0.1482, 0.7145, 0.8068], ["O", 0.0833, 0.6244, 0.7416], ["O", 0.3519, 0.6638, 0.7505], ["O", 0.2283, 0.5254, 0.8653], ["O", 0.5923, 0.152, 0.7192], ["O", 0.67, 0.7995, 0.6128], ["O", 0.3619, 0.3863, 0.8715], ["O", 0.0069, 0.0217, 0.9639], ["O", 0.8034, 0.6393, 0.6105], ["O", 0.9844, 0.1539, 0.6621], ["Hf", 0.922, 0.4414, 0.7407], ["Hf", 0.6236, 0.0838, 0.832], ["Ge", 0.1242, 0.5768, 0.8844], ["O", 0.7106, 0.7705, 0.6684], ["O", 0.4341, 0.5486, 0.8233], ["O", 0.6863, 0.3484, 0.9633], ["Hf", 0.4541, 0.4268, 0.7961], ["O", 0.7789, 0.0083, 0.7065], ["Ge", 0.6041, 0.4112, 0.9421], ["O", 0.5168, 0.7883, 0.7017], ["O", 0.5156, 0.546, 0.7607], ["O", 0.0059, 0.0169, 0.613], ["O", 0.1596, 0.8262, 0.6122], ["O", 0.5317, 0.954, 0.7505], ["Ge", 0.3586, 0.0997, 0.8266], ["O", 0.8964, 0.2975, 0.71], ["O", 0.329, 0.6416, 0.962], ["Ge", 0.399, 0.5472, 0.8575], ["O", 0.3518, 0.167, 0.7342], ["O", 0.509, 0.4717, 0.9606], ["O", 0.5339, 0.0321, 0.6125], ["O", 0.7186, 0.9995, 0.9715], ["Ge", 0.8395, 0.7294, 0.8078], ["O", 0.4128, 0.2015, 0.6146], ["Hf", 0.6452, 0.6404, 0.6374], ["O", 0.6869, 0.5755, 0.7981], ["Hf", 0.111, 0.7593, 0.7701], ["O", 0.6939, 0.4964, 0.6508], ["O", 0.7573, 0.8166, 0.9336], ["O", 0.8783, 0.4713, 0.7807], ["Hf", 0.461, 0.0999, 0.7578], ["O", 0.4332, 0.5147, 0.7125], ["O", 0.004, 0.2347, 0.8712], ["Ge", 0.1105, 0.7764, 0.8363], ["O", 0.7856, 0.0943, 0.8151], ["O", 0.4682, 0.5314, 0.6107], ["O", 0.1475, 0.7269, 0.8674], ["O", 0.9485, 0.4455, 0.8857], ["O", 0.4455, 0.4957, 0.6591], ["O", 0.5378, 0.8934, 0.913], ["Ge", 0.3481, 0.5059, 0.7433], ["O", 0.2431, 0.7782, 0.6621], ["Ge", 0.4309, 0.8101, 0.7292], ["Hf", 0.7524, 0.1047, 0.7385], ["O", 0.4753, 0.1434, 0.8549], ["O", 0.8284, 0.8768, 0.8139], ["O", 0.6829, 0.1974, 0.7689], ["O", 0.1754, 0.3222, 0.9642], ["O", 0.7086, 0.54, 0.9179], ["O", 0.4887, 0.041, 0.9606], ["O", 0.1682, 0.4402, 0.668], ["O", 0.856, 0.1723, 0.6124], ["O", 0.301, 0.1454, 0.9633], ["Ge", 0.4182, 0.3955, 0.6886], ["O", 0.7766, 0.492, 0.7325], ["O", 0.194, 0.96, 0.8348], ["O", 0.4979, 0.2568, 0.9219], ["O", 0.9863, 0.5255, 0.6103], ["O", 0.9761, 0.6112, 0.6541], ["O", 0.2455, 0.2457, 0.6891], ["Ge", 0.2039, 0.1068, 0.7143], ["O", 0.6964, 0.3073, 0.8247], ["O", 0.0206, 0.484, 0.9619], ["O", 0.3768, 0.0686, 0.6766], ["O", 0.1518, 0.3126, 0.614], ["O", 0.928, 0.7085, 0.8351], ["O", 0.9878, 0.7808, 0.9146], ["Ge", 0.694, 0.8302, 0.7], ["Ge", 0.5571, 0.1873, 0.6262], ["Ge", 0.5435, 0.1942, 0.6886], ["O", 0.5522, 0.3234, 0.7766], ["Ge", 0.4026, 0.0978, 0.9396], ["O", 0.8415, 0.1858, 0.9199], ["Hf", 0.1818, 0.3119, 0.8906], ["Ge", 0.0927, 0.2503, 0.759]]}, "definitions": "The barrier for holes is the channel's valence edge less the insulator's, and that for electrons is the insulator's conduction edge less the channel's. By our own rule, the glass's valence edge passes over one filled level for every 20 anions, which in oxides usually puts it 0.2 to 0.7 eV under the highest, and with nitrogen can put it further. Its conduction edge passes over up to as many empty levels that are spread over fewer than ten atoms.", "run_times": ["r²SCAN and HSE06 on the channel's crystal (4 atoms): 11 s on 16 vCPUs (Intel Xeon).", "melt, quench and vibrations of the glass with PET-MAD, 6 runs (111 atoms): 2,242 to 2,909 s each on 4 vCPUs (AMD EPYC).", "r²SCAN relaxation of the glass in the DFT code, 6 runs (111 atoms): 162 to 898 s each on 16 vCPUs (AMD EPYC).", "levels of the glass in the DFT code, once with HSE06 and twice with dielectric-dependent PBE0, 6 runs (111 atoms): 508 to 974 s each on 16 vCPUs (AMD EPYC).", "melt and quench of the insulator on the channel with PET-MAD, 10 runs (297 atoms): 1,181 to 2,444 s each on 16 vCPUs (AMD EPYC, Intel Xeon).", "r²SCAN relaxation of the stack in the DFT code, 10 runs (387 atoms): 442 to 1,421 s each on 16 vCPUs (AMD EPYC, Intel Xeon)."]}